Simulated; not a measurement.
{"material": "amorphous SiO₂/largely crystalline HfO₂ with an oxide layer of 50% B and 50% Zr", "family": "dipole layers between amorphous silica and largely crystalline hafnia", "design": {"dopant": "B", "codopant": "Zr", "share": 50}, "added_cations_1e14_per_cm2": {"B": 3.63, "Zr": 3.63}, "method": "Learned potentials made this structure. NEP89 quenched the two films, and PET-MAD relaxed them, and then, with every mass set to 25 u, melted the middle of the stack at 5000 K, held it at 3200 K for 4.5 ps, cooled it to 1400 K in 9 ps and then to 100 K, and relaxed it. r²SCAN at 500 eV (PAW, Γ point, dipole correction) then relaxed it for up to 12 steps, towards 0.12 eV/Å. Atoms tagged 0 stayed where the potentials put them, and those tagged 2 moved as one body. The undoped stacks' and crystalline oxides' values were calculated beforehand in the DFT code, with the same PAW files. A threshold shift is the vacuum step of a blank, which is the same stack with a layer of HfO₂, less this stack's.", "check_against_measurements": "This method missed its check: for six elements, differences between mean shifts were 0.32 V off, where 0.25 was allowed and predicting no change gives 0.44. That supports a large change's direction, and not its size. The other quantities are unchecked. No measured shift was compared for B. No measured shift was compared for Zr.", "limits": "There is no silicon channel, gate metal or fixed charge, and the layer was put at the interface by hand. The potentials have no explicit long-range electrostatics. PET-MAD's energies favour large dipoles more than r²SCAN's do, so it probably exaggerates differences between layers. The slab's free faces can set its gap. The melt's height is fixed by an assumed volume for each oxide, which the added thickness mostly repeats.", "note": "This is one small glass. Its step scatters from glass to glass by 0.6 to 1.2 V, depending on the layer, so only the mean of many is a prediction. A state's shares are as the DFT code divides it among the atoms, and another division would give other shares.", "zero_of_the_shifts": "The blank only adds HfO₂ to HfO₂, which should shift nothing, yet its vacuum step lies 0.26 ± 0.05 V from that of the stack with no layer, for an unknown cause. So the zero of these shifts is unsure by about that much, and those from the blank were mostly more negative than the measured ones. This layer's mean shift is negative from the blank and positive from the stack with no layer, so the calculation doesn't show which way it moves a threshold.", "threshold_shift_of_all_cells_V": {"mean": -0.126, "standard_error": 0.064, "cells": 127, "mean_from_the_stack_with_no_layer": 0.138}, "r2SCAN": {"vacuum_step_hafnia_less_silica_eV": -1.494, "slab_gap_eV": 4.242, "highest_filled_state_shares": {"Si": 0.0, "O": 0.94, "Hf": 0.02, "Zr": 0.02, "B": 0.01}, "lowest_empty_state_shares": {"Si": 0.0, "O": 0.39, "Hf": 0.58, "Zr": 0.02, "B": 0.0}, "threshold_shift_V": -0.122, "largest_force_left_eV_per_angstrom": 0.105, "dopants": {"B": {"effective_coordination_number": 2.97, "oxygen_bond_angstrom": 1.369, "share_of_its_oxygens_on_Si": 0.18, "share_of_its_oxygens_on_Hf": 0.55}, "Zr": {"effective_coordination_number": 4.9, "oxygen_bond_angstrom": 2.059, "share_of_its_oxygens_on_Si": 0.06, "share_of_its_oxygens_on_Hf": 0.71}}, "Si_O_Si_bridges": 46, "oxygens_on_one_Si": 4, "O_O_bonds": 0}, "structure_from_the_learned_potentials": {"cell_angstrom": [10.5, 10.5, 29.0], "elements": "Si O Si O O O O O O Si O O O O Si Si O Si O Si O O O O Si O Si Si O O Si O O Si Si Si O O O Si O Si O O O Si Si Si Si O O O O O O O O O O O Si Si O O Si O O Si O O O O Hf O O O O O O O O O O O Hf Hf Hf O Hf O O O O O Hf Hf O O Hf O Hf O O O Hf O O O O Hf Hf O O Hf O O O O Hf Hf O O Hf Hf O O Hf O O Hf O O O Hf Hf O O O Hf O Hf O Hf O O O Zr B O O B O O B O Zr O Zr O O O O Zr B O O", "tags": "1110101011001010111000011000011000001001101011011110011011100010000111001111212221121112122211122121222212112221222121112112111221111221122122221111111111111111111111", "positions_angstrom": [[6.315, 9.814, 10.899], [0.142, 0.717, 10.305], [2.434, 8.468, 11.674], [9.895, 1.526, 6.226], [5.913, 2.759, 12.285], [2.95, 8.216, 5.504], [3.415, 7.951, 12.87], [3.954, 6.67, 8.928], [8.227, 1.653, 12.176], [0.432, 0.283, 11.844], [7.539, 0.433, 5.457], [5.524, 9.154, 5.429], [1.346, 7.269, 11.706], [8.316, 4.594, 7.869], [8.278, 0.211, 12.912], [4.426, 3.384, 8.752], [3.388, 1.846, 12.344], [7.242, 4.417, 9.096], [1.768, 2.679, 10.477], [0.412, 2.685, 6.769], [1.203, 8.597, 7.415], [1.874, 0.763, 8.393], [1.94, 2.366, 6.352], [7.301, 5.696, 10.122], [8.11, 5.842, 11.563], [10.326, 4.081, 6.204], [7.068, 9.426, 5.899], [8.041, 10.284, 8.498], [0.317, 2.795, 8.398], [5.602, 8.561, 10.134], [1.972, 2.597, 12.081], [9.375, 7.399, 7.449], [2.1, 6.208, 6.998], [9.219, 7.242, 5.832], [4.06, 9.236, 6.158], [2.875, 1.327, 7.203], [0.78, 1.657, 12.674], [3.12, 4.274, 8.423], [8.546, 5.795, 5.507], [7.44, 2.993, 11.745], [7.035, 9.71, 12.396], [1.636, 7.568, 6.225], [7.577, 6.986, 12.553], [5.764, 4.244, 8.398], [7.497, 3.135, 10.106], [4.748, 1.967, 11.504], [8.265, 1.59, 6.334], [4.27, 8.243, 9.208], [0.432, 6.718, 10.507], [4.451, 2.944, 10.272], [7.611, 10.198, 10.017], [0.289, 7.352, 5.299], [3.415, 0.221, 6.159], [9.684, 5.939, 11.128], [3.076, 8.717, 10.207], [9.588, 9.929, 8.163], [7.99, 4.39, 12.331], [5.228, 0.503, 11.0], [9.652, 10.008, 12.403], [7.849, 1.303, 7.913], [10.303, 8.498, 8.212], [2.657, 5.803, 8.473], [1.392, 5.894, 9.496], [7.112, 9.356, 7.531], [8.732, 4.411, 6.325], [4.313, 8.902, 7.709], [8.168, 8.371, 5.297], [1.01, 1.734, 9.395], [2.89, 5.894, 13.969], [10.418, 8.055, 9.743], [4.19, 2.051, 7.849], [7.878, 3.098, 5.833], [2.955, 2.245, 15.984], [4.581, 2.992, 19.563], [0.77, 1.041, 19.875], [9.641, 5.976, 17.937], [0.778, 4.191, 23.702], [1.559, 3.63, 16.469], [4.279, 4.191, 23.702], [0.778, 9.44, 23.702], [9.53, 1.782, 21.692], [4.258, 0.478, 20.004], [7.637, 8.325, 15.778], [7.779, 9.439, 23.701], [6.071, 1.608, 19.552], [9.834, 0.842, 15.822], [5.981, 7.132, 19.484], [4.28, 9.44, 23.702], [2.375, 7.379, 19.553], [6.03, 9.757, 21.882], [6.027, 1.784, 21.692], [9.53, 9.757, 21.881], [5.779, 6.139, 14.733], [8.007, 8.292, 19.04], [0.88, 4.714, 17.982], [2.528, 8.289, 23.273], [4.276, 7.0, 23.64], [0.796, 5.835, 20.002], [9.53, 3.04, 23.274], [1.396, 0.8, 15.601], [4.28, 5.625, 22.172], [7.781, 4.19, 23.703], [7.782, 6.998, 23.642], [4.28, 1.75, 23.649], [9.66, 7.201, 19.622], [2.529, 4.509, 21.884], [4.233, 8.322, 19.724], [3.665, 3.722, 14.375], [9.53, 4.504, 21.88], [6.03, 3.04, 23.275], [9.53, 8.289, 23.273], [7.785, 0.554, 20.108], [0.779, 6.998, 23.646], [4.281, 0.378, 22.176], [2.523, 7.035, 21.688], [4.288, 5.88, 20.08], [0.78, 1.749, 23.648], [10.237, 9.4, 16.37], [8.023, 4.684, 18.333], [1.692, 9.261, 16.155], [2.531, 1.787, 21.694], [7.494, 2.965, 19.208], [9.373, 1.685, 19.432], [2.529, 3.042, 23.277], [2.231, 3.674, 19.082], [1.958, 7.889, 14.78], [2.651, 1.831, 19.584], [6.03, 4.507, 21.884], [6.03, 7.033, 21.69], [4.104, 4.615, 18.497], [7.824, 5.893, 20.029], [3.119, 1.196, 17.731], [8.942, 0.723, 17.665], [7.78, 0.375, 22.175], [0.779, 5.627, 22.172], [5.803, 8.355, 17.816], [2.398, 8.795, 17.97], [7.779, 1.748, 23.644], [0.781, 0.377, 22.175], [6.014, 5.523, 18.232], [7.782, 5.624, 22.173], [9.532, 7.032, 21.69], [6.029, 8.29, 23.272], [2.53, 9.761, 21.885], [2.563, 6.0, 18.0], [0.653, 8.403, 19.748], [7.587, 9.397, 17.438], [8.006, 3.312, 15.527], [7.504, 4.298, 16.407], [9.85, 3.483, 18.636], [4.556, 10.266, 15.11], [1.727, 9.86, 12.046], [3.796, 9.628, 16.107], [2.728, 7.242, 13.879], [8.426, 0.295, 14.506], [6.609, 7.871, 14.19], [5.4, 9.453, 14.426], [4.28, 9.707, 18.171], [9.215, 2.758, 15.671], [1.958, 4.07, 12.754], [4.343, 1.1, 14.979], [6.082, 0.382, 17.91], [5.586, 4.243, 15.14], [2.822, 4.578, 13.699], [7.056, 3.004, 14.597], [4.52, 3.591, 16.76]]}, "structure_after_r2SCAN": {"cell_angstrom": [10.5, 10.5, 29.0], "elements": "Si O Si O O O O O O Si O O O O Si Si O Si O Si O O O O Si O Si Si O O Si O O Si Si Si O O O Si O Si O O O Si Si Si Si O O O O O O O O O O O Si Si O O Si O O Si O O O O Hf O O O O O O O O O O O Hf Hf Hf O Hf O O O O O Hf Hf O O Hf O Hf O O O Hf O O O O Hf Hf O O Hf O O O O Hf Hf O O Hf Hf O O Hf O O Hf O O O Hf Hf O O O Hf O Hf O Hf O O O Zr B O O B O O B O Zr O Zr O O O O Zr B O O", "tags": "1110101011001010111000011000011000001001101011011110011011100010000111001111212221121112122211122121222212112221222121112112111221111221122122221111111111111111111111", "positions_angstrom": [[6.323, 9.783, 10.888], [0.145, 0.708, 10.294], [2.454, 8.455, 11.653], [9.895, 1.526, 6.226], [5.931, 2.726, 12.281], [2.95, 8.216, 5.504], [3.476, 7.914, 12.795], [3.954, 6.67, 8.928], [8.237, 1.567, 12.155], [0.448, 0.249, 11.821], [7.539, 0.433, 5.457], [5.524, 9.154, 5.429], [1.353, 7.269, 11.701], [8.316, 4.594, 7.869], [8.298, 0.113, 12.878], [4.426, 3.384, 8.752], [3.399, 1.796, 12.32], [7.247, 4.38, 9.092], [1.765, 2.67, 10.491], [0.412, 2.685, 6.769], [1.203, 8.597, 7.415], [1.874, 0.763, 8.393], [1.94, 2.366, 6.352], [7.331, 5.645, 10.127], [8.178, 5.75, 11.538], [10.326, 4.081, 6.204], [7.068, 9.426, 5.899], [8.041, 10.284, 8.498], [0.317, 2.795, 8.398], [5.603, 8.54, 10.12], [1.98, 2.552, 12.092], [9.375, 7.399, 7.449], [2.1, 6.208, 6.998], [9.219, 7.242, 5.832], [4.06, 9.236, 6.158], [2.875, 1.327, 7.203], [0.782, 1.613, 12.676], [3.12, 4.274, 8.423], [8.546, 5.795, 5.507], [7.465, 2.918, 11.726], [7.052, 9.643, 12.36], [1.636, 7.568, 6.225], [7.673, 6.9, 12.53], [5.764, 4.244, 8.398], [7.488, 3.084, 10.088], [4.761, 1.942, 11.487], [8.265, 1.59, 6.334], [4.271, 8.238, 9.199], [0.448, 6.71, 10.499], [4.464, 2.942, 10.273], [7.612, 10.186, 10.01], [0.289, 7.352, 5.299], [3.415, 0.221, 6.159], [9.741, 5.859, 11.097], [3.07, 8.723, 10.18], [9.588, 9.929, 8.163], [8.054, 4.302, 12.304], [5.249, 0.486, 10.979], [9.681, 9.937, 12.353], [7.849, 1.303, 7.913], [10.303, 8.498, 8.212], [2.657, 5.803, 8.473], [1.407, 5.891, 9.496], [7.112, 9.356, 7.531], [8.732, 4.411, 6.325], [4.313, 8.902, 7.709], [8.168, 8.371, 5.297], [1.014, 1.735, 9.396], [3.128, 5.807, 13.848], [10.412, 8.041, 9.741], [4.19, 2.051, 7.849], [7.878, 3.098, 5.833], [3.075, 1.961, 15.943], [4.706, 2.626, 19.523], [0.905, 0.683, 19.824], [9.778, 5.612, 17.898], [0.919, 3.808, 23.653], [1.677, 3.341, 16.394], [4.421, 3.808, 23.653], [0.92, 9.057, 23.654], [9.672, 1.399, 21.644], [4.393, 0.108, 19.944], [7.801, 8.095, 15.778], [7.921, 9.056, 23.653], [6.208, 1.259, 19.516], [9.94, 0.581, 15.767], [6.122, 6.782, 19.433], [4.422, 9.057, 23.653], [2.526, 7.017, 19.502], [6.171, 9.374, 21.834], [6.169, 1.401, 21.644], [9.672, 9.374, 21.833], [5.943, 5.894, 14.739], [8.155, 7.934, 19.026], [1.01, 4.364, 17.942], [2.67, 7.906, 23.224], [4.417, 6.617, 23.591], [0.934, 5.466, 19.958], [9.672, 2.657, 23.226], [1.498, 0.544, 15.548], [4.421, 5.242, 22.123], [7.923, 3.808, 23.654], [7.923, 6.615, 23.594], [4.422, 1.367, 23.601], [9.803, 6.835, 19.584], [2.67, 4.126, 21.835], [4.368, 7.96, 19.674], [3.769, 3.602, 14.373], [9.672, 4.121, 21.831], [6.171, 2.657, 23.227], [9.672, 7.906, 23.225], [7.918, 0.175, 20.05], [0.921, 6.615, 23.598], [4.422, -0.005, 22.128], [2.665, 6.652, 21.64], [4.421, 5.517, 20.041], [0.922, 1.366, 23.599], [10.362, 9.15, 16.336], [8.171, 4.316, 18.314], [1.812, 9.02, 16.131], [2.673, 1.404, 21.646], [7.639, 2.611, 19.208], [9.509, 1.334, 19.402], [2.671, 2.659, 23.228], [2.361, 3.308, 19.024], [2.034, 7.713, 14.698], [2.784, 1.474, 19.53], [6.172, 4.124, 21.836], [6.172, 6.65, 21.642], [4.237, 4.255, 18.467], [7.968, 5.52, 19.988], [3.216, 0.871, 17.669], [9.062, 0.435, 17.623], [7.922, -0.008, 22.126], [0.92, 5.244, 22.124], [5.959, 8.033, 17.792], [2.547, 8.44, 17.91], [7.921, 1.365, 23.596], [0.922, -0.006, 22.127], [6.144, 5.183, 18.199], [7.923, 5.241, 22.124], [9.674, 6.65, 21.642], [6.171, 7.907, 23.224], [2.672, 9.378, 21.836], [2.705, 5.64, 17.96], [0.798, 8.034, 19.697], [7.741, 9.113, 17.463], [8.146, 3.047, 15.494], [7.613, 3.985, 16.403], [9.99, 3.124, 18.604], [4.666, 10.023, 15.058], [1.76, 9.85, 12.033], [3.915, 9.386, 16.057], [2.848, 7.135, 13.788], [8.481, 0.11, 14.473], [6.744, 7.639, 14.214], [5.529, 9.199, 14.416], [4.417, 9.358, 18.124], [9.36, 2.505, 15.651], [2.009, 3.997, 12.813], [4.442, 0.85, 14.871], [6.203, 0.068, 17.863], [5.726, 3.99, 15.107], [2.954, 4.478, 13.695], [7.216, 2.782, 14.53], [4.654, 3.263, 16.718]]}, "run_times": ["melt and quench of 2 cells with the learned potential PET-MAD, 64 runs (166 atoms): 2,030 to 6,661 s each on 4 vCPUs (AMD EPYC, Intel Xeon).", "r²SCAN relaxation, 127 runs (166 atoms): 93 to 760 s each on 16 vCPUs (AMD EPYC, Intel Xeon).", "HSE06 single point, 4 runs (166 atoms): 392 to 608 s each on 16 vCPUs (AMD EPYC)."]}